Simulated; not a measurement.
{"what": "The least recoil energy that knocks Cl off a surface, as in sputtering and in the ion step of plasma atomic layer etching", "surface": "Si(111), with one H on each top Si atom, then modified (H replaced by Cl: 9 in the cell, or 7.8 per nm²)", "kick": "It's given to the Cl atom, along the outward normal.", "series": "Other records change the material, its ending, the modifier, its coverage, the kicked atoms or the angle.", "method": "Born–Oppenheimer molecular dynamics in plane-wave PAW DFT, with r²SCAN in VASP, a cutoff of 400 eV and no dipole correction. It has a shifted 2×2 mesh, Gaussian smearing of 0.08 eV, whose free energy it follows, and the PAW files Cl, H and Si.", "search": "The kicked atoms are given one common velocity, and the rest start still, at 0 K. Velocity Verlet moves them on VASP's forces, with no thermostat and a time step that keeps each move under about 0.1 Å. As bonds stretch, the electrons are solved again from spin-polarised starts, and a lower state is taken. A trial near the threshold then goes back to about where that state became the lower. The energy that it still gains is added to the outward motion of the kicked atoms and their ligands. A trial ends once the leading atom has turned back, or has come clear, with whatever it carries, by 2.5 Å more than the covalent radii's sum and at least 4 Å, or by 0.8 Å less once it's over the whole slab and pulled by under 0.2 eV/Å. One that does neither in 1.6 ps or 700 steps, or that nears the slab's next image, counts as not leaving. One that is clear counts as leaving if it has energy to spare. That is its kinetic energy along the normal, less the binding that remains and the numerical drift of the total energy, of which a hot molecule, or one with atoms that weren't kicked, is charged only its rise's share. The binding comes from the slab and the fragment calculated apart, each neutral and as it stands. Kicks are tried until one that takes it off and one that doesn't lie within 6%. That assumes that a stronger kick never does less, which can fail where the atom runs into others or can take them with it. Where that seemed likely, a weaker kick was tried too.", "limits": "This is one site and one direction, and counts only the first flight. What leaves is taken to be neutral, and the electrons stay in their lowest state that was found. Their total spin is free to change, which a real flight may be too quick for, and would then cost more. There are no vibrations, which would spread the threshold, and no spin–orbit coupling, which would lower it for a heavy open-shell atom. It isn't the ion energy at which sputtering begins, since an ion passes on only part of its energy, and that has to be turned outwards.", "check_against_measurements": "Three thresholds in r²SCAN were checked against electron-beam damage. A threshold's largest part is the energy to free an atom, which was checked by 24 elements' cohesive energies, without zero-point or spin–orbit terms. In r²SCAN those are a mean of 0.36 eV (6%) off, and the differences between elements 0.51 eV (25%), of which 94% have the right sign. The three thresholds meet the marks that were set beforehand, but those differences miss theirs, of 20%, so a comparison between elemental solids is rough. Its bonds to other elements weren't checked.", "slab": "Cl₉H₉Si₅₄, over 115 Å². The slab was cut from the bulk crystal, with 3 bilayers and an H-capped back. The lowest bilayer and its H are held. The modified layer is the lowest, in r²SCAN+rVV10 in our DFT code, of those that learned potentials proposed after 16,716 trial structures. A plasma leaves a layer that is less ordered, and often thicker. Its lattice is r²SCAN+rVV10's, from our DFT code. Its free atoms were relaxed in r²SCAN in VASP, to a largest force of 0.01 eV/Å.", "threshold_in_r²SCAN": {"eV": 4.85, "between_eV": [4.713, 4.972], "found": "where the spare energy vanishes, by interpolation", "the_Cl_leaves_just_above_it_as": "Cl", "ratio_to_the_frozen_removal_energy": 1.21}, "the_kicked_atoms": {"about": "In r²SCAN, before the kick. Bonds are judged by distance, up to 1.25 times the covalent radii's sum, but none is counted between a compound's cations, and only one for an H on a non-metal. Bader's charges scatter by about 0.1 e between like atoms, and divide a bond between the host's own atoms unreliably.", "kicked_mass_Da": 35.5, "depth_of_the_Cl_under_the_highest_atom_Å": 0.0, "bonds_to_the_rest_Å": {"Cl–Si": [2.06]}, "Bader_charges_e": {"the_kicked_Cl": -0.73, "mean_of_the_atoms_that_hold_it": {"Si": 0.62}}, "the_slab's_gap_on_these_k_points_eV": 1.36}, "frozen_removal_energy": {"about": "The energy to take the kicked atoms far away with every atom frozen, theirs and the slab's, as single points on the r²SCAN structure. The slab and the free atoms are each neutral, and each the lowest that a few starting spins led to. The other methods start from r²SCAN's electronic states, and only rVV10 has long-range dispersion. Nothing relaxes, so it's more than a desorption energy.", "eV": {"r²SCAN": 4.02, "r²SCAN+rVV10": 4.17, "PBEsol": 4.29, "RPBE": 3.68, "HSE06": 3.99}, "the_methods": "agree that it costs energy", "spread_eV": 0.61, "spread_%_of_r²SCAN's": 15.1, "moments_in_r²SCAN_μB": {"free Cl": 1, "the slab that is left": 1.0}}, "trials_in_r²SCAN": [{"kick_eV": 4.713, "outcome": "Cl comes clear, but would fall back", "after_fs": 120, "steps_calculated": 40, "highest_rise_Å": 2.66, "kinetic_energy_along_the_normal_eV": 0.14, "binding_that_remains_eV": 0.29, "spare_eV": -0.17, "gained_by_changes_of_spin_state_eV": 0.02, "drift_of_the_total_energy_%_of_the_kick": 0.6}, {"kick_eV": 4.972, "outcome": "Cl leaves", "after_fs": 97, "steps_calculated": 35, "highest_rise_Å": 2.72, "kinetic_energy_along_the_normal_eV": 0.48, "binding_that_remains_eV": 0.3, "spare_eV": 0.15, "gained_by_changes_of_spin_state_eV": 0.01, "drift_of_the_total_energy_%_of_the_kick": 0.6}, {"kick_eV": 5.934, "outcome": "Cl leaves", "after_fs": 71, "steps_calculated": 31, "highest_rise_Å": 2.74, "kinetic_energy_along_the_normal_eV": 1.63, "binding_that_remains_eV": 0.28, "spare_eV": 1.33, "gained_by_changes_of_spin_state_eV": 0.04, "drift_of_the_total_energy_%_of_the_kick": 0.5}], "the_slowest_flight_that_left": {"about": "In r²SCAN, after the kick of 4.972 eV. The rise, the kinetic energy and the pull are along the normal, for the centre of mass of the kicked atoms with any ligands that hung on them, less any that have broken away. Their moment is that within the PAW spheres, which hold only part of it.", "columns": ["fs", "rise_Å", "kinetic_energy_eV", "the_cell's_potential_energy_eV", "pull_back_eV_per_Å", "moment_μB"], "rows": [[10.26, 0.51, 3.93, 1.01, 2.83, 0.0], [23.04, 1.04, 2.52, 2.24, 2.37, 0.0], [39.4, 1.57, 1.42, 3.26, 1.81, 0.0], [57.49, 2.0, 0.82, 3.95, 0.97, 0.39], [85.31, 2.52, 0.53, 4.28, 0.29, 0.46]], "hardest_pull_eV_per_Å": 2.83, "at_a_rise_of_Å": 0.51, "as_Cl_comes_clear": {"angle_from_the_normal_deg": 1, "kinetic_energy_of_its_sideways_motion_eV": 0.0, "kinetic_energy_of_the_slab_eV": 0.21, "largest_move_of_an_atom_of_the_slab_Å": 0.43}}, "least_energy_of_a_particle_that_could_give_the_kick": {"about": "By the kinematics of one elastic head-on collision, from the r²SCAN threshold. They hold only for one direct hit from behind the atom, as by an electron that has crossed a thin foil, and aren't thresholds for a plasma's ions.", "an_ion_eV": {"He": 13.3, "Ne": 5.25, "Ar": 4.87, "Kr": 5.81, "Xe": 7.25}, "an_electron_keV": 73.2}, "tests_of_the_method": {"The frozen removal energy in r²SCAN on a Γ-centred 3×3 mesh": {"eV": 4.02, "difference_eV": 0.0, "difference_%": 0.0}, "The frozen removal energy in r²SCAN with harder or semicore PAW files at 600 eV": {"eV": 4.06, "difference_eV": 0.04, "difference_%": 1.0}}, "structure": {"about": "In Å, with atoms counted from 0.", "cell": [[11.531, 0.0, 0.0], [-5.766, 9.986, 0.0], [0.0, 0.0, 24.6]], "symbols": ["Si", "Si", "Si", "Si", "Si", "Si", "Si", "Si", "Si", "Si", "Si", "Si", "Si", "Si", "Si", "Si", "Si", "Si", "H", "H", "H", "H", "H", "H", "H", "H", "H", "Si", "Si", "Si", "Si", "Si", "Si", "Si", "Si", "Si", "Si", "Si", "Si", "Si", "Si", "Si", "Si", "Si", "Si", "Si", "Si", "Si", "Si", "Si", "Si", "Si", "Si", "Si", "Si", "Si", "Si", "Si", "Si", "Si", "Si", "Si", "Si", "Cl", "Cl", "Cl", "Cl", "Cl", "Cl", "Cl", "Cl", "Cl"], "positions": [[1.922, 7.767, 3.496], [5.766, 1.11, 3.496], [3.844, 4.438, 3.496], [5.766, 7.767, 3.496], [9.609, 1.11, 3.496], [7.687, 4.438, 3.496], [-1.922, 7.767, 3.496], [1.922, 1.11, 3.496], [0.0, 4.438, 3.496], [0.0, 6.658, 4.28], [3.844, 0.0, 4.28], [1.922, 3.329, 4.28], [3.844, 6.658, 4.28], [7.687, 0.0, 4.28], [5.766, 3.329, 4.28], [-3.844, 6.658, 4.28], [0.0, 0.0, 4.28], [-1.922, 3.329, 4.28], [1.922, 7.767, 2.0], [5.766, 1.11, 2.0], [3.844, 4.438, 2.0], [5.766, 7.767, 2.0], [9.609, 1.11, 2.0], [7.687, 4.438, 2.0], [-1.922, 7.767, 2.0], [1.922, 1.11, 2.0], [0.0, 4.438, 2.0], [3.843, 6.658, 6.629], [7.687, 0.001, 6.629], [5.765, 3.329, 6.629], [-3.844, 6.658, 6.629], [-5.766, 9.987, 6.629], [-1.922, 3.329, 6.629], [-0.001, 6.658, 6.629], [3.843, 0.0, 6.629], [1.922, 3.329, 6.629], [1.922, 5.548, 7.415], [0.0, 8.877, 7.415], [3.844, 2.219, 7.415], [5.765, 5.548, 7.415], [3.844, 8.877, 7.415], [7.687, 2.219, 7.415], [-1.922, 5.548, 7.415], [-3.844, 8.877, 7.415], [0.0, 2.219, 7.415], [5.765, 5.548, 9.77], [3.843, 8.876, 9.77], [7.687, 2.219, 9.77], [-1.922, 5.548, 9.77], [-3.844, 8.876, 9.77], [-0.001, 2.219, 9.77], [1.921, 5.548, 9.77], [-0.001, 8.876, 9.77], [3.843, 2.219, 9.77], [3.843, 4.438, 10.541], [1.922, 7.767, 10.54], [5.765, 1.109, 10.541], [7.687, 4.438, 10.541], [5.765, 7.766, 10.541], [9.609, 1.109, 10.541], [0.0, 4.438, 10.54], [-1.922, 7.767, 10.54], [1.922, 1.109, 10.541], [-1.922, 7.768, 12.6], [1.922, 7.768, 12.6], [5.765, 7.768, 12.601], [1.922, 1.111, 12.6], [5.765, 1.111, 12.6], [0.0, 4.439, 12.6], [3.843, 4.44, 12.6], [7.687, 4.44, 12.6], [9.609, 1.111, 12.6]], "held_atoms": [0, 1, 2, 3, 4, 5, 6, 7, 8, 9, 10, 11, 12, 13, 14, 15, 16, 17, 18, 19, 20, 21, 22, 23, 24, 25, 26], "kicked_atoms": [63], "direction_of_the_kick": [0, 0, 1], "moves_of_over_0.2_Å_by_the_end_of_the_trial_at_4.972_eV": {"Si 48": [0.0, 0.12, 0.21], "Si 49": [0.11, -0.06, 0.21], "Si 52": [-0.1, -0.06, 0.21], "Si 61": [0.0, 0.0, 0.43], "Cl 63": [0.0, 0.0, 2.72]}}, "run_times": ["r²SCAN relaxation in VASP (72 atoms): 198 s on 32 vCPUs (AMD EPYC).", "single point in VASP (r²SCAN), 9 runs (71 to 72 atoms): 75 to 681 s each on 32 vCPUs (AMD EPYC, Intel Xeon).", "single points of a free atom or molecule in VASP, in several spin states (r²SCAN), 2 runs (1 atoms): 31 to 45 s each on 16 vCPUs (AMD EPYC).", "a leg of a r²SCAN trajectory in VASP, 4 runs (72 atoms): 2,159 to 3,421 s each on 32 vCPUs (AMD EPYC, Intel Xeon).", "single points in VASP (r²SCAN, r²SCAN+rVV10, PBEsol, RPBE), 2 runs (71 to 72 atoms): 132 to 439 s each on 32 vCPUs (Intel Xeon).", "single points of a free atom or molecule in VASP, in several spin states (r²SCAN, r²SCAN+rVV10, PBEsol, RPBE) (1 atoms): 41 s on 16 vCPUs (AMD EPYC).", "r²SCAN single point in VASP, with Bader's charges by critic2 (72 atoms): 104 s on 32 vCPUs (Intel Xeon).", "single points in VASP (r²SCAN, HSE06), 2 runs (71 to 72 atoms): 721 to 2,032 s each on 32 vCPUs (Intel Xeon).", "single points of a free atom or molecule in VASP, in several spin states (r²SCAN, HSE06) (1 atoms): 42 s on 16 vCPUs (Intel Xeon)."]}